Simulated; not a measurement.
{"series": "Binding of C₆H₄O₂²⁻, to give Pb(II) with n × catecholate, at a net charge of +2 − 2n", "what_changes": "the number of ligands, n", "about": "These values are gathered from the members' own records, and the series may have further members that aren't given here. A pair of members is compared in the methods that have both. The methods disagree on it if two put it in opposite orders, each by more than any stated margin, and it's otherwise too close to tell if one is within that margin. Signs are counted likewise. A percentage is null where the mean size is within the margin. Agreement between methods doesn't show that they're right.", "quantities": [{"quantity": "log₁₀ K of binding, with 12 outer waters", "methods_and_checks": ["Single points in def2-TZVPD and SMD water, with any CCSD(T) in a local approximation (DLPNO) and near its basis limit, on B3LYP-D4's structures and vibrations of the lowest forms that a learned potential proposed, at 25 °C. Any CCSD(T) has ωB97M-V's outer waters. All methods share their arrangements, which scatter by about 6 kJ/mol a solute, so small differences between members may be chance. Against 553 binding constants that were measured, or follow from measured constants, ωB97M-V's values with 12 outer waters were 2.5 powers of ten off on average (50% of their mean size), with a mean error of +1.8. The other methods' average misses were: PBE0-D3(BJ) 3.3, r²SCAN-D4 2.9, CCSD(T) 2.5 (on 131). Between like-charged cases that differ only in the ion or the ligand, the 2741 changes were off by 67% of their measured mean size, and 92% of the 1754 of a power of ten or more had the right sign. Within one oxidation state, the 2708 changes were off by 67% of their measured mean size, and 92% of the 1736 of a power of ten or more had the right sign. The check of ωB97M-V, whose marks were 2 powers of ten, 50% and 85%, was missed."], "members": [{"member": "n = 1", "note": "[Pb(H₂O)₆]²⁺ + C₆H₄O₂²⁻ ⇌ [Pb(C₆H₄O₂)(H₂O)₂] + 4 H₂O.", "ωB97M-V": 15.9, "PBE0-D3(BJ)": 16.4, "r²SCAN-D4": 14.6}, {"member": "n = 2", "note": "[Pb(C₆H₄O₂)(H₂O)₂] + C₆H₄O₂²⁻ ⇌ [Pb(C₆H₄O₂)₂]²⁻ + 2 H₂O.", "ωB97M-V": 8.0, "PBE0-D3(BJ)": 6.5, "r²SCAN-D4": 6.1}], "agreement": {"margin": 0.5, "all methods": {"on_each_member's_sign": {"agree": 2, "disagree": 0}, "on_each_pair's_order": {"agree": 1, "disagree": 0}}, "PBE0-D3(BJ) against ωB97M-V": {"on_each_member's_sign": {"agree": 2, "disagree": 0}, "on_each_pair's_order": {"agree": 1, "disagree": 0}, "mean_difference": -0.5, "mean_absolute_difference_as_percent_of_the_mean_size": 8.4, "mean_absolute_difference_in_changes_between_members_as_percent_of_their_mean_size": 25.3}, "r²SCAN-D4 against ωB97M-V": {"on_each_member's_sign": {"agree": 2, "disagree": 0}, "on_each_pair's_order": {"agree": 1, "disagree": 0}, "mean_difference": -1.6, "mean_absolute_difference_as_percent_of_the_mean_size": 13.4, "mean_absolute_difference_in_changes_between_members_as_percent_of_their_mean_size": 7.6}}}, {"quantity": "log₁₀ K of binding, with no outer waters", "methods_and_checks": ["Single points in def2-TZVPD and SMD water, with any CCSD(T) in a local approximation (DLPNO) and near its basis limit, on B3LYP-D4's structures and vibrations of the lowest forms that a learned potential proposed, at 25 °C. Each species' form was chosen by ωB97M-V, allowing for outer waters, and so needn't be its lowest without them, or in another method. Against 553 binding constants that were measured, or follow from measured constants, ωB97M-V's values with no outer waters were 9.3 powers of ten off on average (185% of their mean size), with a mean error of +9.3. The other methods' average misses were: PBE0-D3(BJ) 10.0, r²SCAN-D4 10.1, LC-ωPBE-D3(BJ) 10.4, CCSD(T) 9.1 (on 188). Between like-charged cases that differ only in the ion or the ligand, the 2741 changes were off by 121% of their measured mean size, and 93% of the 1754 of a power of ten or more had the right sign. Within one oxidation state, the 2708 changes were off by 120% of their measured mean size, and 93% of the 1736 of a power of ten or more had the right sign. The check of ωB97M-V, whose marks were 2 powers of ten, 50% and 85%, was missed."], "members": [{"member": "n = 1", "note": "[Pb(H₂O)₆]²⁺ + C₆H₄O₂²⁻ ⇌ [Pb(C₆H₄O₂)(H₂O)₂] + 4 H₂O.", "ωB97M-V": 30.4, "PBE0-D3(BJ)": 30.6, "r²SCAN-D4": 29.6, "LC-ωPBE-D3(BJ)": 32.4, "CCSD(T)": 33.0}, {"member": "n = 2", "note": "[Pb(C₆H₄O₂)(H₂O)₂] + C₆H₄O₂²⁻ ⇌ [Pb(C₆H₄O₂)₂]²⁻ + 2 H₂O.", "ωB97M-V": 14.3, "PBE0-D3(BJ)": 13.7, "r²SCAN-D4": 14.8, "LC-ωPBE-D3(BJ)": 14.1}], "agreement": {"margin": 0.5, "all methods": {"on_each_member's_sign": {"agree": 2, "disagree": 0}, "on_each_pair's_order": {"agree": 1, "disagree": 0}}, "PBE0-D3(BJ) against ωB97M-V": {"on_each_member's_sign": {"agree": 2, "disagree": 0}, "on_each_pair's_order": {"agree": 1, "disagree": 0}, "mean_difference": -0.2, "mean_absolute_difference_as_percent_of_the_mean_size": 1.8, "mean_absolute_difference_in_changes_between_members_as_percent_of_their_mean_size": 5.0}, "r²SCAN-D4 against ωB97M-V": {"on_each_member's_sign": {"agree": 2, "disagree": 0}, "on_each_pair's_order": {"agree": 1, "disagree": 0}, "mean_difference": -0.15, "mean_absolute_difference_as_percent_of_the_mean_size": 2.9, "mean_absolute_difference_in_changes_between_members_as_percent_of_their_mean_size": 8.1}, "LC-ωPBE-D3(BJ) against ωB97M-V": {"on_each_member's_sign": {"agree": 2, "disagree": 0}, "on_each_pair's_order": {"agree": 1, "disagree": 0}, "mean_difference": 0.9, "mean_absolute_difference_as_percent_of_the_mean_size": 4.9, "mean_absolute_difference_in_changes_between_members_as_percent_of_their_mean_size": 13.7}}}, {"quantity": "the product's shortest bond from the centre to that ligand, in Å", "methods_and_checks": ["B3LYP-D4 in C-PCM water, with no outer waters. Each species' form was chosen by ωB97M-V, allowing for outer waters, and so needn't be its lowest without them, or in another method."], "members": [{"member": "n = 1", "note": "In [Pb(C₆H₄O₂)(H₂O)₂].", "B3LYP-D4": 2.268}, {"member": "n = 2", "note": "In [Pb(C₆H₄O₂)₂]²⁻.", "B3LYP-D4": 2.331}]}]}